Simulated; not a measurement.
{"property": "binding of a point defect to a dislocation", "host": "AlSb", "host_structure": "zinc-blende", "dislocation": "90° Shockley partial", "burgers_vector": "1/6⟨112⟩, 2.52 Å long", "line": "⟨110⟩", "glide_plane": "{111}", "core": "Al core", "form": "glide set, with the double-period reconstruction", "defect": "Ga in place of Sb", "series": ["Substitutes for Sb, and its vacancy, at the 90° Shockley partial (Al core; double period) in AlSb, by defect", "Ga in place of Sb at the dislocations of AlSb, by dislocation"], "definition": "The defect's energy in the perfect crystal less that at its best place found at the core, each over the same cell without it, so that a positive value means attraction. The defect is defined by the atoms added and removed, and may take any shape. The main value has the Fermi level at the middle of each method's own gap, and on each side the charge that HSE06 makes stable there, among those found. The cores' own bands keep their filling.", "cell": "A periodic cell of 576 atoms, 17.5 Å long along the line, has two straight dislocations of opposite sign, joined by a ribbon of intrinsic stacking fault. Each lies 21 Å from the nearest other, and the cell was strained to cancel its mean stress, except along the line. The two cores are chemically unlike, and can carry opposite charges, which shifts each one's electrostatic potential. One dislocation takes the defect.", "method": "Plane-wave PAW DFT in our DFT code, at 0 K, with no vibrations or spin–orbit coupling. Every run has a cutoff of 330 eV (the middle of its fade, and below the program's default for many elements), with our DFT code's larger frozen core for Sb, and Gaussian smearing of 0.01 eV. r²SCAN relaxed the structures, at its own lattice. The values in HSE06 and a dielectric-dependent r²SCAN hybrid (9.7% exact exchange, which is 1/ε∞ in r²SCAN) are single points on those. Each supercell's energy follows our DFT code's search for lower electronic states, magnetic ones included. The reference is a perfect supercell of 576 atoms with the same length along the line. Forces are under 0.02 eV/Å, at the k-point (¼, ¼, ¼). Charged cells have Kumagai and Oba's correction, with r²SCAN's static permittivity (a mean of 11.6), and the two cells are aligned by the potential at the atoms farthest from the cores. A charge counts only where our own test finds its carriers bound to the defect, and not spread through the cell or along a core. A carrier that only a hybrid's own relaxation would trap is missed.", "search": "At the core the learned potential PET-MAD made 64 relaxations, from unlike sites and from random leaps. At each charge of the main search another learned potential relaxed 44 starts. DFT relaxed 32 structures: the lowest of those and some sites picked for their strain or bonding, and at other charges its own lowest and some with a bond opened, and some for their likeness to the crystal's best. The perfect crystal was searched likewise, with 10 in DFT.", "known_errors": "This kind of calculation missed its small check against measurements. In Si, r²SCAN binds neutral O 44% and neutral B 90% more strongly than measured, and neutral Au 53% more weakly, though measurements average over sites. A weaker check of sites, mostly against images of nitride alloys, passed with 9 of 10: in eight cases in GaN, AlN and diamond (four from one experiment) r²SCAN puts the solute on the observed side of the core, as its size alone would, and in GaN it picks the dislocation that gathers more Al, but not the one that gathers more Mg. Binding energies in other hosts, and the charge levels, are unchecked. In 15 repeats, a cell with 1.8 times the atoms changed r²SCAN's binding by 0.025 eV (3%) on average, and by up to 0.08 eV (20%) for a charged dopant in GaAs. In 5, a longer line changed it by 0.016 eV (1%) on average. In 29 random cases, two searches from different seeds, one twice as wide and neither with exchanges of atoms, gave main values within 0.05 eV in 25. For a vacancy and an interstitial in SiC they differed by 0.6 and 0.7 eV (19 and 66%). In 6 cases the energy at some charge differed by over 0.1 eV, so the other charges and the levels are less sure. On 67 bindings in 14 semiconductors, r²SCAN in VASP differed by 0.024 eV (2%) on average, and at most by 0.18 eV (43%), for Cu in InP. That leaves out five in which VASP ended in another spin state, and those in which it gave no value. In 58 tests of r²SCAN, PBEsol and RPBE on small cells, these settings gave forces within 0.5% of those at 600 eV with the default cores.", "charge": {"at_the_core": 0, "in_the_perfect_crystal": -2}, "binding_energy_eV": {"r²SCAN": 0.5, "HSE06": 0.64, "dielectric-dependent r²SCAN hybrid": 0.54}, "by_charge": {"+3": {"r²SCAN at the core": "5 Al at 2.44–2.92 Å, 1.0 μB, but not stable while the clean core is neutral, so the core itself may hold these carriers", "r²SCAN in the perfect crystal": "not calculated"}, "+2": {"r²SCAN at the core": "5 Al at 2.45–2.94 Å, 0.0 μB", "r²SCAN in the perfect crystal": "leaves holes in a band"}, "+1": {"r²SCAN at the core": "5 Al at 2.49–3.07 Å, 1.0 μB", "r²SCAN in the perfect crystal": "4 Al at 2.59–2.62 Å, 3.0 μB", "binding_eV": {"r²SCAN": 1.61, "HSE06": 1.78}}, "0": {"r²SCAN at the core": "4 Al at 2.50–2.88 Å, 0.0 μB", "r²SCAN in the perfect crystal": "4 Al at 2.46–2.64 Å, 0.0 μB", "binding_eV": {"r²SCAN": 1.26, "HSE06": 1.38}}, "−1": {"r²SCAN at the core": "4 Al at 2.54–2.64 Å, 1.0 μB", "r²SCAN in the perfect crystal": "4 Al at 2.46–2.56 Å, 1.0 μB", "binding_eV": {"r²SCAN": 0.0}}, "−2": {"r²SCAN at the core": "4 Al at 2.49–2.53 Å, 0.0 μB", "r²SCAN in the perfect crystal": "4 Al at 2.44 Å, 0.0 μB"}}, "charge_levels": {"about": "Transitions between the charges that count, in eV above the perfect crystal's valence edge, so with no shallow, hydrogen-like ones. HSE06 has only the charges that r²SCAN makes stable, or nearly so, in or near its gap, at the core or in the crystal. The core's are given only within the window in which the clean core stays neutral, as judged by the clean array's bands and by opening a bond to trap two carriers.", "r²SCAN": {"crystal's_gap": 1.52, "in_the_perfect_crystal": {"+1/0": 0.06, "0/−1": 0.18, "−1/−2": 0.58}, "window": [0.31, 0.85], "at_the_core": {"+1/0": 0.41}, "binding_eV_with_the_Fermi_level_at_the_window's_ends": [1.23, 0.32]}, "HSE06": {"crystal's_gap": 1.79, "in_the_perfect_crystal": {"+1/0": 0.15, "0/−1": 0.32, "−1/−2": 0.73}, "window": [0.37, 1.15], "at_the_core": {"+2/+1": 0.53, "+1/0": 0.54}, "binding_eV_with_the_Fermi_level_at_the_window's_ends": [1.67, 0.14]}}, "by_place": {"about": "r²SCAN's binding at each unlike place that it relaxed, with the charge 0 there and in the perfect crystal. It leaves out 1 where the defect didn't hold that charge or the other dislocation changed, which may be lower.", "columns": ["x from the core's middle (Å)", "y", "the clean site's volume (% over the crystal's)", "nearest atoms", "binding (eV)"], "rows": [[-0.2, -0.8, 2.3, "4 Al at 2.50–2.88 Å", 1.26], [0.1, -0.8, 2.0, "5 Al at 2.51–3.10 Å", 1.22], [-0.2, -0.8, 2.0, "5 Al at 2.50–3.00 Å", 1.05], [3.7, 3.1, -3.3, "4 Al at 2.45–2.73 Å", 0.44], [-2.5, -4.2, 7.0, "4 Al at 2.48–2.51 Å", 0.25], [-3.2, -4.4, 7.0, "3 Al at 2.49–2.50 Å", 0.16], [-2.3, -4.2, 7.0, "4 Al at 2.54–2.74 Å", 0.14]]}, "structures_in_r²SCAN": {"about": "Of the main states. Atoms are given in Å from the guest, with z along the line, and at the core y normal to {111}. The crystal's nearest neighbours are 2.68 Å apart. A Löwdin charge depends on its basis, and suits only a comparison of the two places.", "clean_core": {"period_ang": 8.74, "in_8.74_ang_of_line": {"rings_of_3_4_5_or_7_atoms": {"5": 4, "7": 8}, "atoms_without_their_four_usual_neighbours": {"Al bonded to 1 Al and 3 Sb": 4}}, "shortest_and_longest_bonds_ang": {"Al–Sb": [2.62, 2.8], "Al–Al": [2.6, 2.6]}, "least_and_greatest_bond_angle_deg": [91, 136]}, "at_the_core": {"ang_from_the_core's_middle": 0.8, "side": "away from the extra half-plane (stretched)", "clean_site's_Voronoi_volume_percent_over_the_crystal's": 2.3, "clean_site's_neighbours": {"Al": 4}, "nearest_atoms": "4 Al at 2.50–2.88 Å", "ang_off_its_site": 0.64, "host_atoms_that_moved_over_0.3_bonds": 0, "Lowdin_charge_e": -0.4, "moment_added_to_the_cell_muB": 0.0, "atoms": ["Ga 0.00 0.00 0.00", "Al 0.27 1.08 2.24", "Al 0.22 -2.45 0.57", "Al -0.50 1.10 -2.26", "Al -2.56 1.03 0.83", "Al 2.89 1.02 0.70", "Sb 0.13 3.66 -1.67", "Sb 1.58 -3.47 -1.57", "Sb -2.35 -3.45 0.67", "Sb -4.11 0.07 -1.24", "Sb 1.00 0.06 -4.20", "Al -2.86 1.12 -3.36", "Al 0.43 -2.54 -3.82", "Sb 0.10 3.71 2.75", "Sb 4.40 0.06 -1.40", "Sb 1.58 -3.49 2.70", "Al -3.69 -2.57 -1.50", "Sb 0.91 0.03 4.65", "Al -1.01 4.64 0.53"]}, "in_the_perfect_crystal": {"nearest_atoms": "4 Al at 2.44 Å", "ang_off_its_site": 0.0, "host_atoms_that_moved_over_0.3_bonds": 0, "Lowdin_charge_e": -0.66, "moment_added_to_the_cell_muB": 0.0, "charge_correction_eV": 0.22, "atoms": ["Ga 0.00 0.00 0.00", "Al -1.15 0.81 -1.99", "Al -1.15 0.81 1.99", "Al 0.00 -2.44 0.00", "Al 2.30 0.81 0.00", "Sb -0.02 0.02 4.33", "Sb 2.53 3.52 0.00", "Sb -1.26 3.52 2.19", "Sb -1.26 3.52 -2.19", "Sb 3.77 0.02 2.15", "Sb -0.02 0.02 -4.34", "Sb -2.48 -3.56 0.00", "Sb -3.74 0.02 -2.19", "Sb 1.24 -3.56 2.15", "Sb -3.74 0.02 2.19", "Sb 1.24 -3.56 -2.15", "Sb 3.77 0.02 -2.15"]}}, "run_times": ["r²SCAN relaxation of the host alone in the dipole's cell, with a search for lower electronic states, in our DFT code (576 atoms): 659 s on 32 vCPUs (AMD EPYC).", "a search of a defect's sites and shapes, with the learned potential PET-MAD, 2 runs (576 atoms): 144 to 229 s each on 16 vCPUs (AMD EPYC 9755, Intel Xeon).", "r²SCAN relaxation of the defect in the dipole's cell, with a search for lower electronic states, in our DFT code, 32 runs (576 atoms): 36 to 318 s each on one H100.", "relaxations with a learned potential, and not DFT, 11 runs (576 atoms): 3 to 10 s each on one shared H100.", "r²SCAN relaxation of the host after the guest has left, in the dipole's cell, with a search for lower electronic states, in our DFT code, 4 runs (576 atoms): 46 to 62 s each on one H100.", "HSE06 single point of the defect in the dipole's cell, with a search for lower electronic states, in our DFT code, 5 runs (576 atoms): 65 to 74 s each on one H100.", "HSE06 single point of the host alone in the dipole's cell, with a search for lower electronic states, in our DFT code (576 atoms): 63 s on one H100.", "r²SCAN relaxation of carriers that the clean core traps, in the dipole's cell, with a search for lower electronic states, in our DFT code, 2 runs (576 atoms): 35 to 84 s each on one H100.", "HSE06 single point of carriers that the clean core traps, in the dipole's cell, with a search for lower electronic states, in our DFT code (576 atoms): 69 s on one H100.", "dielectric-dependent r²SCAN hybrid single point of the defect in the dipole's cell, with a search for lower electronic states, in our DFT code (576 atoms): 97 s on one H100.", "dielectric-dependent r²SCAN hybrid single point of the host alone in the dipole's cell, with a search for lower electronic states, in our DFT code (576 atoms): 90 s on one H100.", "r²SCAN relaxation of the host alone in the perfect supercell, with a search for lower electronic states, in our DFT code (576 atoms): 31 s on one H100.", "r²SCAN relaxation of the defect in the perfect supercell, with a search for lower electronic states, in our DFT code, 10 runs (576 atoms): 37 to 130 s each on one H100.", "HSE06 single point of the defect in the perfect supercell, with a search for lower electronic states, in our DFT code, 4 runs (576 atoms): 65 to 78 s each on one H100.", "HSE06 single point of the host alone in the perfect supercell, with a search for lower electronic states, in our DFT code (576 atoms): 67 s on one H100.", "dielectric-dependent r²SCAN hybrid single point of the defect in the perfect supercell, with a search for lower electronic states, in our DFT code (576 atoms): 116 s on one H100.", "dielectric-dependent r²SCAN hybrid single point of the host alone in the perfect supercell, with a search for lower electronic states, in our DFT code (576 atoms): 93 s on one H100."]}